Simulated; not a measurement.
{"formula": "Mn4Pd5Cu", "space_group": "Pmmm", "property": "orbital make-up of the electronic states", "method": {"name": "r²SCAN, with Löwdin's projections of the states", "program": "our DFT code", "known_error": "In our tests on 61 crystals, our DFT code and VASP agreed within 0.05 eV on a centre and 1 point on a share nine times in ten, but another choice of orbitals often changes a share by 10 to 60% of itself, and typically moves a centre by 0.1 eV, or by 0.3 for an early metal's d and 0.7 for a metal's p."}, "notes": ["Our DFT code projects the states on free atoms' orbitals, made orthogonal by Löwdin's method, and our own script averages over energy, so counts and shares are approximate.", "A shell's centre is the mean energy of the middle 80% of its filled states, over all its element's atoms, and its marks are the means around their 10% and 90% points. Its count includes its share of the bonds, so a formally empty shell has one too.", "Energies are from the Fermi level, and states are counted down to −12 eV. A shell may have gaps between its marks, so its centre is a mean and needn't be a level. Weight in a distant band can pull a mark far out, and the centre too.", "Densities of states are of both spins, and are converged to about 5%, except beside narrow peaks and in dips. Those at the Fermi level are averaged over about 0.1 eV, so beside a steep edge they take in its tail.", "The remaining notes are on the crystal's structure and ground state.", "r²SCAN can give a metal moments that are too large, or that the real one lacks, and can choose the wrong order.", "r²SCAN's large moments on Mn made several metals' volumes over 5% too large in our tests."], "caution": "Some of these results are doubtful; see the notes after them.", "values": {"filled_shells": {"Mn 3d": {"electrons_per_atom": 5.4, "centre_eV": -3.38, "lower_mark_eV": -5.0, "upper_mark_eV": -1.5}, "Pd 4d": {"electrons_per_atom": 9.4, "centre_eV": -3.22, "lower_mark_eV": -5.0, "upper_mark_eV": -1.4}, "Cu 3d": {"electrons_per_atom": 9.8, "centre_eV": -2.16, "lower_mark_eV": -3.8, "upper_mark_eV": -1.1}}, "states_at_the_fermi_level_per_eV_per_atom": 0.17, "mean_states_per_eV_per_atom_in_ranges_from_the_fermi_level": {"−1.5 to 0 eV": 0.83, "−0.3 to 0 eV": 0.26, "0 to 0.3 eV": 0.15, "0 to 1.5 eV": 0.46}, "shares_at_the_fermi_level_percent": {"Mn 3d": 24, "Pd 4d": 17, "Cu 3d": 6, "the rest": 53}, "states_at_the_fermi_level_per_eV_per_atom_of_its_element": {"Mn 3d": 0.1, "Pd 4d": 0.058, "Cu 3d": 0.1}}, "structure": {"cell": {"a": 2.848, "b": 3.577, "c": 14.172}, "sites": [["Mn", "2q", 0, 0, 0.102], ["Mn", "2q", 0, 0, 0.307], ["Pd", "1f", 0.5, 0.5, 0], ["Pd", "2t", 0.5, 0.5, 0.2019], ["Pd", "2t", 0.5, 0.5, 0.403], ["Cu", "1c", 0, 0, 0.5]], "relaxed_in": "r²SCAN", "starting_structure": "a calculated one from the Alexandria database"}, "ground_state": {"method": "r²SCAN", "program": "our DFT code", "energy_above_hull_meV_per_atom": 0, "magnetic_order": "antiferromagnetic"}, "notes_on_the_results": {"notes": ["Within 1.5 eV of the Fermi level the density of states, per eV and atom and averaged over about 0.1 eV, is highest (1.62) at −1.45 eV. Within 1.5 eV of the Fermi level it is lowest (0.12) at +0.55 eV.", "The rest of the states lies in shells that aren't named, such as most elements' outer s, or in no orbital, as between the atoms. At the Fermi level it is so large that the named shells are a poor description. Most metals' empty p shells aren't projected on, so their neighbours' counts and shares take in part of that weight.", "The remaining notes are on the crystal's structure and ground state.", "The crystal's relaxation began in space group P4/mmm with 10 atoms in the primitive cell, and didn't keep that symmetry.", "Against the structure on which the magnetic orders were first compared, the lowest one's relaxation strains the crystal by up to 12.7%."]}, "run_times": {"this_property": ["Our DFT code, r²SCAN single point with density of states (20 atoms, 490 k-points, 2,592-point k-mesh for the density of states, spin-polarised): 4.6 min on 16 vCPUs (AMD EPYC)."]}}